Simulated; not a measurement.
{"formula": "MgZr3Mn2", "space_group": "P4/mmm", "property": "magnetic moments under pressure", "method": {"name": "r²SCAN, from cells of slightly less and more volume with the shape and atoms relaxed, at 0 K", "program": "dft", "known_error": "In our tests of r²SCAN on three strongly magnetic metals, the net moment's fall with pressure was within 12% of the measured one in two of them, but three times too small in YFe₂, and in 29 crystals whose d ln m/d ln V was 1 or more, another meta-GGA found no magnetic order in half, and typically differed by a factor of two in the rest."}, "notes": ["r²SCAN can give V, Cr or Mn moments that are too large, or that the real metal lacks, and may then make it far too soft. In one test, on ten metals in which a third or more of the atoms were of those elements and had at least 1 μB, three bulk moduli were 24 to 43% below the measured ones, and the rest within 18%.", "The remaining notes are on the crystal's structure and ground state.", "r²SCAN can give a metal moments that are too large, or that the real one lacks, and can choose the wrong order.", "r²SCAN's large moments on Mn made several metals' volumes over 5% too large in our tests."], "caution": "The crystal's structure or ground state is in some doubt; see the notes after the results.", "structure": {"cell": {"a": 3.069, "c": 12.984}, "sites": [["Mg", "1a", 0, 0, 0], ["Zr", "1d", 0.5, 0.5, 0.5], ["Zr", "2h", 0.5, 0.5, 0.1947], ["Mn", "2g", 0, 0, 0.3437]], "relaxed_in": "r²SCAN", "starting_structure": "a calculated one from the Alexandria database"}, "values": {"log_moment_slope_with_log_volume": 0.89, "hydrostatic_bulk_modulus_GPa": 74.2}, "ground_state": {"method": "r²SCAN", "program": "dft", "energy_above_hull_meV_per_atom": 86, "magnetic_order": "ferrimagnetic", "kind_of_order_is_decided_in_this_method": false}, "notes_on_the_results": {"notes": ["With 2% less and more volume (steps of 0.02 in ln V), and the shape and atoms relaxed, in the same magnetic order, the pressure changes by +1.53 and −1.43 GPa, which is a bulk modulus of 74.2 GPa. Each 1% of volume changes a by 0.34% and c by 0.33%.", "The integral of the spin density's size, which is 1.69 μB per atom, changes by −1.81% when squeezed and by +1.76% when stretched, so d ln m/d ln V is 0.89. The net moment changes by +0.010 and −0.018 μB per formula unit.", "The remaining notes are on the crystal's structure and ground state.", "The crystal's relaxation moved far from the starting structure.", "The magnetic order is undecided, since the lowest states are too close to rank with confidence."]}, "run_times": {"this_property": ["r²SCAN relaxation in a fixed cell, 7 runs (6 atoms, 768 k-points, spin-polarised): from 8 s to 32 s (both of those: 3 steps) on 16 vCPUs, summing to 1.7 min."]}}